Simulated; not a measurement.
{"material": "Pnma IrGe(001) on Pm-3m YPt₃(100)", "family": "joints between two conductors", "design": {"substrate": "YPt3", "film": "IrGe", "fit": 1}, "method": "One abrupt interface between two stoichiometric slabs in vacuum, at 0 K, with the film strained to the substrate. Indices are on the axes of each space group's standard setting. Each crystal was relaxed beforehand in r²SCAN+rVV10 in VASP. The learned potential PET-MAD ranked its faces and endings, and with D3 chose the arrangement, and but for magnetic metals and some other magnets set the film's thinning and inner displacements and each slab's far face, which DFT holds as they are. r²SCAN+rVV10 in our DFT code (PAW, 480 eV, dipole correction) relaxed up to 6 Å on each side of the interface, and the same atoms of each slab alone, for up to three pairs of endings. The values are those of the pair with the highest work of separation less the cost of its two cuts, which is the potential's less what the bare slabs gain in DFT.", "check_against_measurements": {"summary": "The works were compared with published values for 30 pairs. The 6 pairs of solid elements, whose values rest on estimated surface energies, were 0.27 J/m² off (root mean square), but the 24 of a metal on a carbide, nitride or boride, mostly measured as liquid drops and then raised by 28% (the median by which the solid metals' calculated surface energies exceed their liquids' measured surface tensions), were 1.3 J/m² too high on average, and their differences hardly beat predicting none (1.15 against 1.26 J/m²). The work functions of 41 faces, nearly all of elements, were 0.31 eV off, and 0.11 eV too low on average. Works between other compounds, and the distance, are unchecked. About a fifth of the library was added after this comparison: most of its magnets, ordered alloys and semimetals, every crystal of over 24 atoms, and those with Pr, Nd or a noble gas.", "properties": {"work of separation": {"bar": "missed, with an error in a change of 1.18 J/m², against a bar of 0.45 and 1.44 for predicting no change", "least_change_taken_as_resolved": "1.45 J/m²"}, "contact potential": {"bar": "missed, with an error in a change of 0.41 eV, against a bar of 0.30 and 0.82 for predicting no change", "least_change_taken_as_resolved": "0.45 eV"}}}, "warnings": ["Nothing tests how far the two crystals would react in time, or whether this interface could be grown. Other faces, endings or oxygen contents can give very different values."], "caution": "Some of these results are doubtful; see the notes after them.", "substrate": {"formula": "YPt3", "space_group": "Pm-3m", "lattice_lengths_A": [4.088, 4.088, 4.088], "face": "(100)", "cells_in_the_ending": 1, "outer_planes_before_relaxing": "Pt₂, YPt at 2.0 Å", "on_the_relaxed_bare_face": "each element's outermost atom lies at a depth of 0.0 Å for Pt and 2.1 Å for Y", "bare_work_function_eV": 5.26}, "film": {"formula": "IrGe", "space_group": "Pnma", "lattice_lengths_A": [5.56, 3.551, 6.255], "face": "(001)", "cells_in_the_ending": 1, "outer_planes_before_relaxing": "Ge, Ir at 0.8 Å, Ir at 1.3 Å, Ge at 2.2 Å", "on_the_relaxed_bare_face": "each element's outermost atom lies at a depth of 0.0 Å for Ge and 0.7 Å for Ir", "note": "The lattice lengths are the unstrained crystal's, and the bare levels the strained film's.", "bare_work_function_eV": 4.75}, "fit": "5 cells of IrGe(001) on 6 of YPt₃(100), with [120] along [012], in 100.3 Å² and 152 atoms; the film is strained by +3.0% and −1.4% in the plane and −0.9% along its normal", "values": {"work_of_separation_J_per_m2": 3.4, "shortest_distance_across_A": 2.4, "contact_potential_eV": -0.51}, "standard_errors": {}, "definitions": {"work_of_separation_J_per_m2": "The energy to part the interface into two relaxed slabs, with the film still strained.", "shortest_distance_across_A": "The shortest distance between an atom of the substrate and one of the film.", "contact_potential_eV": "The film's work function less the substrate's, on the bare faces that join."}, "search": ["the learned potential PET-MAD, with D3's dispersion, relaxed 32 placings of 2 pairs of endings, and has a work of separation of 3.56 J/m² for this one", "YPt₃ ends, before relaxing and in one cell of its face, in Pt₂, YPt at 2.0 Å", "IrGe ends, before relaxing and in one cell of its face, in Ge, Ir at 0.8 Å, Ir at 1.3 Å, Ge at 2.2 Å"], "other_endings": ["in the same DFT with YPt₃ ending in YPt, Pt₂ at 2.0 Å, which ranks 0.42 J/m² behind: contact potential +0.75 eV and work of separation 2.97 J/m², with a bare work function of 4.00 eV for YPt₃ and Ge–Pt nearest across (its joined cell's furthest atom, of Ge, moved 0.81 Å)"], "bonding": "shortest distance across 2.40 Å (Ge–Pt, the film's atom first); contacts within 1.17 times their covalent radii and 0.7 Å of both atoms' shortest: Ge–Pt 17.0 per nm² at 2.40–2.96 Å, Ir–Pt 16.0 per nm² at 2.67–2.99 Å", "structure": {"cell_A": [[4.088, 8.176, 0.0], [-8.176, 8.176, 0.0], [0.0, 0.0, 38.4]], "symbols": "Y Pt Pt Pt Y Pt Pt Pt Y Pt Pt Pt Y Pt Pt Pt Y Pt Pt Pt Y Pt Pt Pt Y Pt Pt Pt Y Pt Pt Pt Y Pt Pt Pt Y Pt Pt Pt Y Pt Pt Pt Y Pt Pt Pt Y Pt Pt Pt Y Pt Pt Pt Y Pt Pt Pt Y Pt Pt Pt Y Pt Pt Pt Y Pt Pt Pt Ge Ir Ir Ge Ge Ir Ir Ge Ge Ir Ir Ge Ge Ir Ir Ge Ge Ir Ir Ge Ge Ir Ir Ge Ge Ir Ir Ge Ge Ir Ir Ge Ge Ir Ir Ge Ge Ir Ir Ge Ge Ir Ir Ge Ge Ir Ir Ge Ge Ir Ir Ge Ge Ir Ir Ge Ge Ir Ir Ge Ge Ir Ir Ge Ge Ir Ir Ge Ge Ir Ir Ge Ge Ir Ir Ge Ge Ir Ir Ge", "substrate_atoms": 72, "positions_from_the_learned_potential_A": [[-0.0, 12.27, 7.64], [-2.05, 6.13, 7.94], [-4.09, 6.13, 9.83], [-2.04, 4.09, 9.83], [-4.09, 4.09, 11.89], [-2.04, 6.13, 11.91], [-4.09, 6.1, 13.93], [-2.04, 4.13, 13.94], [0.04, 12.16, 16.06], [-2.11, 6.14, 16.04], [-4.26, 6.09, 18.07], [-1.91, 3.86, 18.12], [-4.09, 8.18, 7.64], [-2.05, 10.22, 7.94], [-4.09, 10.22, 9.83], [-2.04, 8.18, 9.83], [-4.09, 8.18, 11.89], [-2.04, 10.22, 11.91], [-4.07, 10.2, 13.89], [-2.02, 8.17, 13.99], [-4.17, 8.17, 15.92], [-2.06, 10.17, 15.98], [-4.23, 10.14, 18.05], [-2.32, 8.14, 18.01], [-4.09, 12.27, 7.64], [-2.05, 14.31, 7.94], [-4.09, 14.31, 9.83], [-2.04, 12.27, 9.83], [-4.09, 12.26, 11.89], [-6.13, 6.13, 11.91], [-4.07, 14.33, 13.9], [-2.0, 12.24, 13.93], [-4.09, 12.24, 15.87], [-2.05, 14.28, 15.92], [-4.08, 14.2, 18.24], [-2.15, 12.3, 17.85], [4.09, 8.18, 7.64], [-6.14, 10.22, 7.94], [0.0, 2.05, 9.83], [-6.13, 8.18, 9.83], [-0.0, 0.0, 11.89], [-6.13, 10.22, 11.91], [0.01, 2.05, 13.92], [-6.18, 8.17, 13.93], [4.02, 8.11, 16.12], [-6.14, 10.23, 15.85], [0.23, 2.15, 17.85], [-6.19, 7.95, 18.09], [-0.0, 4.09, 7.64], [2.04, 6.13, 7.94], [0.0, 6.13, 9.83], [2.04, 4.09, 9.83], [-0.0, 4.09, 11.89], [2.04, 6.13, 11.91], [-0.02, 6.2, 13.95], [2.03, 4.09, 13.87], [0.01, 4.25, 15.98], [2.08, 6.12, 15.82], [1.33, 6.58, 18.32], [-6.03, 12.28, 17.85], [-0.0, 8.18, 7.64], [2.04, 10.22, 7.94], [0.0, 10.22, 9.83], [2.04, 8.18, 9.83], [-0.0, 8.18, 11.89], [-2.04, 2.05, 11.91], [0.01, 10.19, 13.97], [2.04, 8.2, 13.97], [0.04, 8.2, 16.2], [-1.94, 2.12, 15.87], [-0.68, 10.18, 18.44], [1.86, 9.36, 18.33], [-3.57, 8.48, 30.76], [-4.48, 6.2, 30.09], [-5.71, 8.68, 29.67], [-4.81, 10.95, 28.9], [-4.94, 7.14, 27.85], [-4.05, 9.45, 27.09], [-5.28, 11.9, 26.57], [-6.16, 9.56, 25.78], [-3.58, 8.51, 24.76], [-4.43, 6.18, 23.96], [-5.67, 8.62, 23.45], [-4.79, 10.97, 22.66], [-4.9, 7.03, 21.64], [-4.19, 9.37, 20.89], [-5.15, 12.0, 20.34], [-6.25, 9.89, 19.6], [2.15, 5.21, 30.76], [1.24, 2.93, 30.09], [0.01, 5.4, 29.67], [0.92, 7.68, 28.9], [0.78, 3.87, 27.85], [1.67, 6.18, 27.09], [0.45, 8.63, 26.57], [-0.43, 6.29, 25.78], [2.14, 5.24, 24.76], [1.28, 2.91, 23.95], [0.04, 5.34, 23.44], [0.85, 7.72, 22.72], [0.87, 3.81, 21.61], [1.58, 6.15, 21.01], [0.35, 8.5, 20.37], [-0.97, 6.13, 18.81], [-0.3, 10.11, 30.76], [-1.21, 7.84, 30.09], [-2.44, 10.31, 29.67], [-1.54, 12.58, 28.9], [-1.67, 8.78, 27.85], [-0.78, 11.08, 27.09], [-2.01, 13.54, 26.57], [-2.89, 11.2, 25.78], [-0.31, 10.15, 24.76], [-1.24, 7.8, 24.01], [-2.41, 10.27, 23.46], [-1.58, 12.65, 22.68], [-1.72, 8.72, 21.68], [-0.72, 11.06, 21.04], [-2.1, 13.57, 20.25], [-2.82, 11.09, 19.88], [-6.84, 6.84, 30.76], [-3.66, 12.74, 30.09], [3.28, 7.04, 29.67], [0.1, 1.14, 28.9], [-4.13, 13.68, 27.85], [-7.32, 7.81, 27.09], [-0.37, 2.09, 26.57], [2.84, 7.93, 25.78], [-6.85, 6.88, 24.76], [-3.66, 12.72, 23.99], [3.31, 7.02, 23.46], [0.11, 1.15, 22.66], [-4.12, 13.78, 21.66], [-7.11, 7.92, 20.84], [-0.5, 2.11, 20.41], [3.01, 7.73, 19.79], [-1.12, 3.57, 30.76], [2.06, 9.47, 30.09], [-3.26, 3.77, 29.67], [-2.35, 6.04, 28.9], [1.6, 10.41, 27.85], [-1.6, 4.54, 27.09], [-2.82, 6.99, 26.57], [-3.7, 4.66, 25.78], [-1.13, 3.61, 24.76], [2.09, 9.45, 23.98], [-3.23, 3.71, 23.45], [-2.31, 6.02, 22.63], [1.56, 10.31, 21.67], [-1.35, 4.66, 20.78], [-2.8, 7.01, 20.37], [-3.62, 4.58, 19.85]], "relaxed_positions_A": [[-0.0, 12.27, 7.64], [-2.05, 6.13, 7.94], [-4.09, 6.13, 9.83], [-2.04, 4.09, 9.83], [-4.09, 4.09, 11.89], [-2.04, 6.13, 11.91], [-4.08, 6.1, 13.93], [-2.04, 4.13, 13.95], [0.04, 12.19, 16.06], [-2.09, 6.13, 16.07], [-4.28, 6.14, 18.08], [-1.89, 3.81, 18.09], [-4.09, 8.18, 7.64], [-2.05, 10.22, 7.94], [-4.09, 10.22, 9.83], [-2.04, 8.18, 9.83], [-4.09, 8.18, 11.89], [-2.04, 10.22, 11.91], [-4.07, 10.2, 13.9], [-2.01, 8.16, 14.0], [-4.14, 8.17, 15.92], [-2.05, 10.19, 15.98], [-4.25, 10.1, 18.05], [-2.29, 8.15, 18.03], [-4.09, 12.27, 7.64], [-2.05, 14.31, 7.94], [-4.09, 14.31, 9.83], [-2.04, 12.27, 9.83], [-4.09, 12.26, 11.89], [-6.13, 6.13, 11.91], [-4.08, 14.33, 13.91], [-2.0, 12.24, 13.93], [-4.09, 12.25, 15.88], [-2.03, 14.29, 15.91], [-4.08, 14.25, 18.24], [-2.15, 12.33, 17.85], [4.09, 8.18, 7.64], [-6.14, 10.22, 7.94], [0.0, 2.05, 9.83], [-6.13, 8.18, 9.83], [-0.0, 0.0, 11.89], [-6.13, 10.22, 11.91], [0.01, 2.05, 13.92], [-6.17, 8.17, 13.93], [4.05, 8.11, 16.1], [-6.13, 10.23, 15.86], [0.21, 2.14, 17.85], [-6.19, 7.98, 18.07], [-0.0, 4.09, 7.64], [2.04, 6.13, 7.94], [0.0, 6.13, 9.83], [2.04, 4.09, 9.83], [-0.0, 4.09, 11.89], [2.04, 6.13, 11.91], [-0.01, 6.2, 13.96], [2.03, 4.09, 13.88], [0.03, 4.23, 15.96], [2.08, 6.12, 15.87], [1.28, 6.54, 18.36], [-6.02, 12.26, 17.86], [-0.0, 8.18, 7.64], [2.04, 10.22, 7.94], [0.0, 10.22, 9.83], [2.04, 8.18, 9.83], [-0.0, 8.18, 11.89], [-2.04, 2.05, 11.91], [0.01, 10.19, 13.98], [2.03, 8.19, 13.98], [0.03, 8.2, 16.2], [-1.94, 2.12, 15.86], [-0.68, 10.21, 18.44], [1.82, 9.33, 18.28], [-3.59, 8.49, 30.75], [-4.5, 6.21, 30.08], [-5.73, 8.68, 29.66], [-4.83, 10.96, 28.88], [-4.97, 7.15, 27.84], [-4.07, 9.45, 27.08], [-5.3, 11.91, 26.56], [-6.18, 9.57, 25.77], [-3.6, 8.52, 24.74], [-4.44, 6.19, 23.97], [-5.69, 8.62, 23.43], [-4.83, 10.96, 22.68], [-4.88, 7.04, 21.65], [-4.2, 9.38, 20.88], [-5.24, 12.02, 20.4], [-6.27, 9.88, 19.61], [2.13, 5.22, 30.75], [1.22, 2.94, 30.08], [-0.01, 5.41, 29.66], [0.9, 7.69, 28.88], [0.76, 3.88, 27.84], [1.65, 6.18, 27.08], [0.43, 8.64, 26.56], [-0.45, 6.3, 25.77], [2.12, 5.25, 24.74], [1.25, 2.91, 23.96], [0.03, 5.36, 23.45], [0.85, 7.72, 22.73], [0.78, 3.85, 21.64], [1.58, 6.16, 21.01], [0.37, 8.53, 20.37], [-1.03, 6.06, 18.78], [-0.32, 10.12, 30.75], [-1.23, 7.85, 30.08], [-2.46, 10.32, 29.66], [-1.56, 12.59, 28.88], [-1.7, 8.78, 27.84], [-0.8, 11.09, 27.08], [-2.03, 13.54, 26.56], [-2.91, 11.21, 25.77], [-0.33, 10.16, 24.74], [-1.24, 7.82, 24.01], [-2.43, 10.27, 23.44], [-1.59, 12.66, 22.69], [-1.72, 8.71, 21.68], [-0.8, 11.05, 21.03], [-2.1, 13.6, 20.27], [-2.9, 11.14, 19.86], [-6.86, 6.85, 30.75], [-3.68, 12.75, 30.08], [3.26, 7.05, 29.66], [0.08, 1.15, 28.88], [-4.15, 13.69, 27.84], [-7.34, 7.82, 27.08], [-0.39, 2.1, 26.56], [2.82, 7.94, 25.77], [-6.87, 6.89, 24.74], [-3.68, 12.72, 23.98], [3.3, 7.02, 23.46], [0.1, 1.16, 22.65], [-4.13, 13.78, 21.67], [-7.12, 7.89, 20.83], [-0.49, 2.13, 20.43], [2.99, 7.78, 19.77], [-1.14, 3.58, 30.75], [2.04, 9.48, 30.08], [-3.28, 3.78, 29.66], [-2.37, 6.05, 28.88], [1.58, 10.42, 27.84], [-1.62, 4.55, 27.08], [-2.85, 7.0, 26.56], [-3.73, 4.67, 25.77], [-1.15, 3.62, 24.74], [2.08, 9.45, 23.98], [-3.26, 3.72, 23.44], [-2.33, 6.04, 22.65], [1.54, 10.34, 21.67], [-1.51, 4.58, 20.81], [-2.8, 7.0, 20.38], [-3.7, 4.47, 19.72]], "largest_force_eV_per_A": 0.048}, "notes_on_the_results": {"warnings": ["The joined cell has rearranged, moving an atom of Pt in YPt₃ by 1.4 Å, and another search could end elsewhere.", "The crystals have begun to react or mix, and the values include that. These atoms have lost at least half of their shortest bonds to their own crystal, and are bonded to the other: 1 Ge of IrGe (from Ir to Pt).", "Alone, the slab of YPt₃ has rearranged, moving an atom of Pt by 2.3 Å. Its bare levels are that slab's, and the work is measured against it."]}, "run_times": ["structure search with the learned potential PET-MAD and D3 (152 atoms): 309 s on 16 vCPUs (Intel Xeon).", "r²SCAN+rVV10 relaxation of a slab in our DFT code, 5 runs (72 to 152 atoms): 97 to 654 s each on 16 vCPUs (AMD EPYC, Intel Xeon).", "r²SCAN+rVV10 single point of a slab in our DFT code, 2 runs (152 atoms): 246 to 369 s each on 60 vCPUs (AMD EPYC).", "r²SCAN+rVV10 single point of a slab in our DFT code, 3 runs (72 to 80 atoms): 77 to 187 s each on 16 vCPUs (AMD EPYC, Intel Xeon)."]}